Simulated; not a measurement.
{"formula": "TiMn3Pd12", "space_group": "P4/mmm", "property": "orbital make-up of the electronic states", "method": {"name": "r²SCAN, with Löwdin's projections of the states", "program": "our DFT code", "known_error": "In our tests on 61 crystals, our DFT code and VASP agreed within 0.05 eV on a centre and 1 point on a share nine times in ten, but another choice of orbitals often changes a share by 10 to 60% of itself, and typically moves a centre by 0.1 eV, or by 0.3 for an early metal's d and 0.7 for a metal's p."}, "notes": ["Our DFT code projects the states on free atoms' orbitals, made orthogonal by Löwdin's method, and our own script averages over energy, so counts and shares are approximate.", "A shell's centre is the mean energy of the middle 80% of its filled states, over all its element's atoms, and its marks are the means around their 10% and 90% points. Its count includes its share of the bonds, so a formally empty shell has one too.", "Energies are from the Fermi level, and states are counted down to −12 eV, or −17 for Ti 3d. A shell may have gaps between its marks, so its centre is a mean and needn't be a level. Weight in a distant band can pull a mark far out, and the centre too.", "Densities of states are of both spins, and are converged to about 5%, except beside narrow peaks and in dips. Those at the Fermi level are averaged over about 0.1 eV, so beside a steep edge they take in its tail.", "The rest of the states lies in shells that aren't named, such as most elements' outer s, or in no orbital, as between the atoms. Most metals' empty p shells aren't projected on, so their neighbours' counts and shares take in part of that weight.", "The remaining notes are on the crystal's structure and ground state.", "r²SCAN can give a metal moments that are too large, or that the real one lacks, and can choose the wrong order."], "caution": "The crystal's structure or ground state is in some doubt; see the notes after the results.", "values": {"filled_shells": {"Ti 3d": {"electrons_per_atom": 2.6, "centre_eV": -2.56, "lower_mark_eV": -4.9, "upper_mark_eV": -0.4}, "Mn 3d": {"electrons_per_atom": 5.4, "centre_eV": -2.91, "lower_mark_eV": -4.7, "upper_mark_eV": -1.1}, "Pd 4d": {"electrons_per_atom": 9.3, "centre_eV": -2.79, "lower_mark_eV": -4.7, "upper_mark_eV": -0.8}}, "states_at_the_fermi_level_per_eV_per_atom": 0.67, "mean_states_per_eV_per_atom_in_ranges_from_the_fermi_level": {"−1.5 to 0 eV": 1.28, "−0.3 to 0 eV": 0.94, "0 to 0.3 eV": 0.51, "0 to 1.5 eV": 0.44}, "shares_at_the_fermi_level_percent": {"Pd 4d": 73, "Mn 3d": 5, "Ti 3d": 5, "the rest": 17}, "states_at_the_fermi_level_per_eV_per_atom_of_its_element": {"Ti 3d": 0.53, "Mn 3d": 0.18, "Pd 4d": 0.65}}, "structure": {"cell": {"a": 3.902, "c": 15.59}, "sites": [["Ti", "1a", 0, 0, 0], ["Mn", "1b", 0, 0, 0.5], ["Mn", "2g", 0, 0, 0.2509], ["Pd", "1c", 0.5, 0.5, 0], ["Pd", "1d", 0.5, 0.5, 0.5], ["Pd", "2h", 0.5, 0.5, 0.2487], ["Pd", "4i", 0, 0.5, 0.1223], ["Pd", "4i", 0, 0.5, 0.375]], "relaxed_in": "r²SCAN", "starting_structure": "a calculated one from the Alexandria database"}, "ground_state": {"method": "r²SCAN", "program": "our DFT code", "energy_above_hull_meV_per_atom": 4, "magnetic_order": "antiferromagnetic", "kind_of_order_is_decided_in_this_method": false}, "notes_on_the_results": {"notes": ["Within 1.5 eV of the Fermi level the density of states, per eV and atom and averaged over about 0.1 eV, is highest (2.04) at the lower end of that range. Within 1.5 eV of the Fermi level it is lowest (0.19) at +0.70 eV.", "The remaining notes are on the crystal's structure and ground state.", "The magnetic order is undecided, since the lowest states are too close to rank with confidence."]}, "run_times": {"this_property": ["Our DFT code, r²SCAN single point with density of states (32 atoms, 243 k-points, 867-point k-mesh for the density of states, spin-polarised): 4.6 min on 16 vCPUs (Intel Xeon)."]}}